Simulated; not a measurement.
{"formula": "AmIrH6", "space_group": "R-3m", "property": "band gap", "method": {"name": "HSE06, without phonons or spin–orbit coupling", "program": "our DFT code", "known_error": "We have no test on such magnets, and in our tests on four magnetic dioxides of actinides HSE06 missed the measured gap by 0.3 eV on average."}, "notes": ["The least direct gap is taken within one spin.", "With americium this gap may depend on the code: in our one test, of its diiodide, VASP's was 0.4 eV narrower than our DFT code's.", "HSE06's band edges were sought on its k-mesh, at points where the ground state's bands lie at or near their edges, and where its own levels pointed to a narrower gap. So a place that symmetry doesn't fix is usually taken from those bands, and is only rough.", "HSE06 with spin–orbit coupling isn't set up here for magnets.", "Spin–orbit coupling, which is left out, splits a partly filled f shell, and may change this gap markedly.", "Coordinates of k are in the reciprocal axes of the conventional cell.", "The remaining notes are on the crystal's structure and ground state.", "Nearly all the compounds of Am from which the hull is built are copies of like elements' compounds, so a missing competing phase is likelier than usual.", "A partly filled 5f shell has several states in r²SCAN, and a calculation can end in one that is up to 0.1 eV per atom above the lowest, with another gap and another ranking of the magnetic orders. In our tests, r²SCAN's volumes for metals with moments on americium ran from 4 to 15% too large. In our tests against measurement, r²SCAN bound trivalent americium too weakly, by about 0.8 eV for each Am atom, and tetravalent by 0.4. So it can make americium divalent where it really isn't.", "The ground state's moments on americium are the spins alone, without the orbital moments that spin–orbit coupling brings. In trivalent americium, the usual kind, the orbital moment cancels the spin, so americium may really have no moment.", "DFT can miss strong correlation in the 5f bands of americium, so the real states at the Fermi level may be quite different.", "r²SCAN can give a metal moments that are too large, or that the real one lacks, and can choose the wrong order."], "caution": "The crystal's structure or ground state is in some doubt; see the notes after the results.", "structure": {"cell": {"a": 4.567, "c": 11.676}, "sites": [["Am", "3a", 0, 0, 0], ["Ir", "3b", 0, 0, 0.5], ["H", "18h", 0.1589, 0.8411, 0.2445]], "relaxed_in": "r²SCAN", "starting_structure": "a guess, made by putting other elements into another crystal's structure, with its cell estimated from like compounds, by learned potentials and a fit to DFT's volumes"}, "values": {"band_gap_eV": 0.77, "gap_type": "indirect", "valence_top_at": "Γ", "conduction_bottom_at": "near k = (0.27, 0.47, 0.4)", "least_direct_gap_eV": 1.22, "least_direct_gap_at": "Γ", "band_gap_with_spin_orbit_eV": null}, "ground_state": {"method": "r²SCAN", "program": "our DFT code", "energy_above_hull_meV_per_atom": 3, "band_gap_eV": 0.0, "band_gap_with_spin_orbit_eV": 0.0, "magnetic_order": "ferromagnetic"}, "notes_on_the_results": {"notes": ["Both edges belong to the majority spin.", "The structure was relaxed as a metal's, since r²SCAN leaves it no gap.", "The remaining notes are on the crystal's structure and ground state.", "Spin–orbit coupling takes the ground state's density of states at the Fermi level from 0.40 to 0.64 per eV per atom. So large a change may come from a sharp peak, and is then unreliable."]}, "run_times": {"this_property": ["Our DFT code, HSE06 single point with band energies, 2 runs (8 atoms, 6×6×6 k-mesh, bands at 5 k-points, spin-polarised): 1.9 to 2.5 min each on 16 vCPUs (Intel Xeon).", "Our DFT code, PBEsol+U single point, 2 runs (8 atoms, 50 k-points, spin-polarised): 4 to 16 s each on 4 vCPUs (Intel Xeon).", "Our DFT code, PBEsol+U search for the lowest filling of the orbitals (8 atoms, 50 k-points, spin-polarised, light settings): 45 s on 4 vCPUs (Intel Xeon).", "Together these used 76 vCPU-minutes."]}}